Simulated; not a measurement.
{"formula": "Zr4BN3", "space_group": "Pm-3m", "property": "dilute substitutional solute", "of": {"solute": "Ca", "on_the_site_of": "Zr"}, "method": {"name": "r²SCAN supercell, relaxed in a fixed cell and corrected for its strain", "program": "dft", "known_error": "In pure non-magnetic metals, plain r²SCAN missed 22 measured heats of solution by 0.13 eV on average and up to 0.5, 32 changes of volume by 0.6 Å³ and up to 3.8, with transition metals' the worst, and 18 bindings with a vacancy by 0.07 eV and up to 0.2, and all three heats at saturation were 0.3 to 0.7 eV too high; no compound was checked."}, "notes": ["One atom of Ca took the place of one of Zr in a supercell of 64 atoms that repeats every 9.3 Å, and the atoms were relaxed in the fixed cell. Each of two unlike sites was calculated.", "Only the kinds of vacancy beside the solute were calculated, and the host's commonest may be another.", "An element's sites are numbered in the order in which the structure lists them."], "structure": {"cell": {"a": 4.657}, "sites": [["Zr", "1a", 0, 0, 0], ["Zr", "3c", 0, 0.5, 0.5], ["B", "1b", 0.5, 0.5, 0.5], ["N", "3d", 0.5, 0, 0]], "relaxed_in": "r²SCAN", "starting_structure": "a calculated one from the Materials Project"}, "values": {"replaces": "Zr", "site": ["Zr", "1a", 0, 0, 0], "heat_of_solution_from_its_element_eV": 0.3, "chemical_potential_of_the_replaced_atom_for_that_heat_from_its_element_eV": -0.35, "heat_of_solution_at_saturation_eV": 0.3, "change_of_volume_Å3_per_solute_atom": 4.0, "strongest_binding_with_a_neighbouring_vacancy_that_is_not_rare_at_that_chemical_potential_eV": 0.04, "that_vacancy_is_of": "N"}, "ground_state": {"method": "r²SCAN", "program": "dft", "energy_above_hull_meV_per_atom": 21, "magnetic_order": "none"}, "notes_on_the_results": {"notes": ["Its heat of solution on Zr1 is 0.30 eV, counted from fcc Ca (space group Fm-3m). By these energies the host lies above a mixture of other phases, and so can't grow in equilibrium. The conditions that those would set stand in for its growth, with a chemical potential, counted from the element at 0 K, of −0.35 eV for Zr. The heat would be 1.89 eV on Zr2. None of the compounds of Ca that were calculated would form first in that growth, so the heat at saturation is the same. The higher the heat at saturation, the less dissolves there. The other elements' sites weren't calculated, and may be cheaper. The host lies 21 meV per atom above its competing phases of other formulas, and is taken as level with them for the chemical potentials, which is a convention: setting them by the host and some of those phases could move a heat by many times that much.", "With the Ca on Zr1, relaxing moves the nearest atoms: 6 N by 0.08 Å outwards. The Ca stays on the site, and as nearest neighbours has 6 N at 2.41 Å. By the cell's stress and the host's bulk modulus, each atom of Ca would swell the crystal by 4.0 Å³, or 31% of a mean atom's volume. This state has no moments, and no run started with one on the solute.", "On Zr2 the Ca would change the volume by +3.6 Å³, and has 2 B at 2.40 Å and 4 N at 2.40 Å.", "Its binding energy with a vacancy of N at 2.33 Å is 0.04 eV, so they attract. There the Ca, which is on Zr1, hardly moves towards the empty site or away. With other neighbours it is −0.11 eV for Zr2 at 3.29 Å. Each is counted from the solute and the vacancy in cells of their own, with every cell corrected for its strain. A lone vacancy takes 0.20 eV on N and 4.81 eV on Zr2, in the growth for which the heat of solution is given. A kind that takes over 0.3 eV more than the cheapest is rare, and its binding doesn't count.", "No site between the atoms was calculated. Each cell was relaxed again after the Ca, or a lone vacancy's neighbour, had been pushed 0.3 Å off its place, so that no symmetry could hold it. That gained no more than 0.02 eV. A lower form may still have been missed. Zero-point motion and the entropy of vibrations are left out."]}, "run_times": {"this_property": ["Choice of a supercell: 3 s on 16 vCPUs (AMD EPYC).", "r²SCAN single point (8 atoms, 2,048 k-points): 10 s on 4 vCPUs (Intel Xeon 6975P-C).", "r²SCAN single point, 2 runs (8 atoms, 2,048 k-points): 10 to 11 s each on 4 vCPUs (Intel Xeon).", "r²SCAN single point, 12 runs: from 34 s (64 atoms, 3×3×3 k-mesh, spin-polarised) to 6.3 min (63 atoms, 256 k-points) on 16 vCPUs (Intel Xeon), summing to 29 min.", "r²SCAN relaxation in a fixed cell, 18 runs (3×3×3 k-mesh): from 12 s (64 atoms, 5 steps) to 1.8 min (63 atoms, 5 steps) on 16 vCPUs (Intel Xeon), summing to 15 min.", "Together these used 12 vCPU-hours.", "Its runs, timed or not, include those on the perfect crystal, but not any shared ones behind its elements' energies and its competing phases."]}}